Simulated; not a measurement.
{"fragment": "COOH", "formula": "CHO2", "covered_by": "(Cp)*, 4 in the cell, or 2.3 a nm²", "abbreviations": {"Cp": "cyclopentadienyl, C5H5"}, "face": "Mo(110)", "about": "Part of a network of reactions for the thermal atomic layer deposition of Mo on itself. The slab was cut from the crystal at rev-vdW-DF2's lattice (a = 3.149 Å), and is 6.7 Å thick, with its lowest 50% of atoms held. In rev-vdW-DF2's tests of this slab with Cl, CO and an adatom, a finer k-mesh than the energies' moved an energy of adsorption by up to 0.03 eV (1.5%), a wider cell (where the site was the same) by 0.02 eV (0.8%), and more held layers by 0.02 eV (0.9%), where the percentages are of those energies' mean size. ", "method": "Plane-wave PAW DFT in our DFT code. rev-vdW-DF2 made the structures and vibrations, from starts that learned potentials proposed, and r²SCAN+rVV10, optB88-vdW and RPBE are single points on those structures. optB88-vdW is close kin to rev-vdW-DF2, so their agreement shows little. RPBE has no dispersion, so it binds large fragments too weakly, to the slab and to each other. A star marks what is adsorbed. Energies are electronic, with no zero-point energy unless they say so. PET-MAD ran with D3 dispersion. The slab is Mo100, with its lowest 50 atoms held, in a cell of 1.75 nm² by 22.5 Å, with a dipole correction. Its k-mesh is 2×2 shifted for structures and 3×3 for energies, which are extrapolated from a Gaussian smearing of 0.2 eV. Each energy had a search for lower electronic states. rev-vdW-DF2's also tested for a magnet, and the other methods have spin only where it found one. In a bond or a structure the slab's atoms are marked (s) and the layer's (l), and z is from the slab's highest atom under the layer alone. Atoms count as bonded within 1.22 times the sum of their covalent radii plus 0.1 Å, and hollows of different stacking aren't told apart. Wavenumbers are with the slab held still, so by the reduced mass the stretch of a bond to one of its atoms is too low, by up to about half where that atom is much the lighter. The layer is held still too, so the stretch of a heavy atom's bond to one of its light atoms can be several times too low. The layer's copies are spectators, and whatever the equation names is added to them. Every structure has that same count, which stay whole on the slab but are arranged anew, and its energy is taken against the layer alone, as its own search arranged it, which needn't be the lowest way. What is added can squeeze the spectators into the rest of a small cell, which can cost more than on a wide face at this coverage. Only a metal atom that is added, bare or in a complex, may bond to spectators, and not if one of its ligands is their like. Any other bond to one counts as another species, and so as another step. Whether such a layer would form, or last at a process's temperature, isn't tested here.", "the_layer_alone_in_rev-vdW-DF2": {"copies_by_their_bonds": {"C to 1 Mo; C to 2 Mo (×4)": 4}}, "known_errors": ["Against 9 binding energies of H, O and small molecules on Ru, Rh and Ir, derived from measurements, the mean absolute error was 0.33 eV (29% of the mean size) in rev-vdW-DF2, 0.49 (43%) in r²SCAN+rVV10, 0.33 (29%) in optB88-vdW and 0.29 (25%) in RPBE. In rev-vdW-DF2, all of them were too strong. RPBE's error is mostly that of NH₃ and two alkanes, which it binds too weakly or not at all. In rev-vdW-DF2, 7 differences between them of over 0.2 eV (0.61 on average) were 25% off, and 100% had the right sign. So rev-vdW-DF2 missed our pass mark (0.2 eV and 25%, with differences under 50% off and 85% right in sign). Trends between faces are barely tested. No measured case had a halogen, a precursor or a large ligand, or was on Mo or a compound.", "That check is of clean faces. Among spectators only two values were checked, water's binding among O on Ru and CO's barrier to burning among O on Rh (with 0.44 of a layer, against the measured 0.5), and the mean absolute error was 0.18 eV (20% of the mean size) in rev-vdW-DF2, 0.33 (37%) in r²SCAN+rVV10, 0.18 (21%) in optB88-vdW and 0.27 (30%) in RPBE. These are too few for a pass.", "A lower arrangement may exist. A fragment that is no step's reactant has seldom had such a start.", "Of 161 random states and tops on covered faces, a search twice as long from another seed found one lower by over 0.1 eV for 29 (18%), by 1.12 eV at most, and only a higher one for 25. It found one for 1 of the 2 that had none.", "In 14 random cases with no spin in the narrower cells, VASP's r²SCAN+rVV10 gave the saddles' heights over their two ends within 0.008 eV of this program's on average (1.0% of their mean size), and 0.04 eV at worst."], "search": "The learned potential PET-MAD relaxed 73 starts, and then 32 changes to the lowest. Some were set aside, as it broke up (6 starts); it bonded to a spectator (2 starts). Another learned potential relaxed the lowest again. DFT relaxed 4 of the proposed structures.", "reaction": "2 H2O(g) + CH4(g) → COOH* + 3.5 H2(g)", "its_energy_eV": {"covered": {"rev-vdW-DF2": 0.45, "r²SCAN+rVV10": 0.57, "optB88-vdW": 0.37, "RPBE": 1.66, "range": "1.29 eV, 169% of their mean size (0.20 eV without RPBE)", "signs": "agree"}, "clean": {"rev-vdW-DF2": 0.56, "r²SCAN+rVV10": 0.6, "optB88-vdW": 0.51, "RPBE": 1.54}}, "rise_from_the_clean_face_eV": {"rev-vdW-DF2": -0.1, "r²SCAN+rVV10": -0.03, "optB88-vdW": -0.14, "RPBE": 0.12, "range": "0.26 eV, of values near zero (0.11 eV without RPBE)", "signs": "differ, but only by RPBE's"}, "in_rev-vdW-DF2": {"bonded": "O to 2 Mo; C to 2 Mo", "bonded_on_the_clean_face": "O to 3 Mo; C to 3 Mo", "bonds_to_the_slab_Å": {"O1–Mo(s)": [2.21, 2.23], "C2–Mo(s)": [2.12, 2.47]}, "own_bonds_Å": {"O1–C2": 1.35, "C2–O3": 1.38, "O3–H4": 0.98}, "bader_charge_e": -1.01, "bader_charges_e": {"O1": -1.12, "C2": 0.66, "O3": -1.08, "H4": 0.54}, "work_function_eV": {"the_layer_alone": 3.47, "with_it": 3.69}, "wavenumbers_cm-1": "86 155 228 246 335 408 557 641 983 1077 1269 3466", "to_the_nearest_spectators_Å": ["O3–H(l) 2.67", "O1–C(l) 2.99", "H4–H(l) 3.17"], "structure_Å": "O1 0.00 0.00 1.73; C2 0.25 -1.31 1.58; O3 0.90 -1.80 2.69; H4 1.04 -2.76 2.52; Mo(s) -1.54 0.36 0.16; Mo(s) 1.21 0.21 -0.11; Mo(s) -0.57 -2.31 -0.10; H(l) 3.30 -0.61 2.65; C(l) -2.33 1.87 1.94; H(l) -1.85 -4.06 2.67"}, "notes": ["Some of the clean face's values are from a cell of another width."], "run_times": ["a search for a fragment's layers with the learned potential PET-MAD (190 atoms): 2,971 s on 16 vCPUs (AMD EPYC).", "anneals by molecular dynamics, and relaxations with a learned potential, and not DFT (140 atoms): 164 s on one shared H100.", "relaxations with a learned potential, and not DFT, 2 runs (140 to 144 atoms): 1 to 3 s each on one shared H100.", "rev-vdW-DF2 relaxation of a slab in our DFT code, 8 runs (140 to 144 atoms): 162 to 1,014 s each on 16 vCPUs (AMD EPYC, Intel Xeon).", "rev-vdW-DF2 single point on a slab in our DFT code, with a search for lower electronic states, 5 runs (140 to 144 atoms): 57 to 584 s each on 16 vCPUs (AMD EPYC).", "a search for a fragment's poses with the learned potential PET-MAD (104 atoms): 553 s on 16 vCPUs (AMD EPYC).", "a search for a fragment's poses among spectators with the learned potential PET-MAD (144 atoms): 792 s on 16 vCPUs (Intel Xeon).", "r²SCAN+rVV10 single point on a slab in our DFT code, with a search for lower electronic states, 2 runs (140 to 144 atoms): 674 to 1,223 s each on 16 vCPUs (Intel Xeon).", "optB88-vdW single point on a slab in our DFT code, with a search for lower electronic states, 2 runs (140 to 144 atoms): 129 to 139 s each on 16 vCPUs (AMD EPYC).", "RPBE single point on a slab in our DFT code, with a search for lower electronic states, 2 runs (140 to 144 atoms): 93 to 100 s each on 16 vCPUs (AMD EPYC).", "rev-vdW-DF2 force constants of an adsorbate by finite differences in our DFT code (144 atoms): 1,004 s on 16 vCPUs (AMD EPYC)."]}